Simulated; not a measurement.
{"title": "On ScF₃(100) at its fivefold site, one Sc atom takes 1 acnac in exchange for the surface's halide", "sort": "ligand exchange", "process": "A model of a step in thermal atomic layer etching. Materials and reagents are varied systematically, so this pair needn't be a known or workable etch.", "surface": "ScF₃(100) at its fivefold site. The reacting atom is one of the top Sc atoms, chosen for its low coordination. It starts with 5 F as neighbours, of which no F is terminal.", "notation": "Each energy is that of its equation's right side less the left, so it's negative where energy is released. What isn't in square brackets is a gas. acnac is 4-iminopent-2-en-2-olate.", "series": [{"series": "On fluorides and fluorinated surfaces, a metal atom takes 1 acnac in exchange for the surface's halide", "what_changes": "the surface", "here": "ScF₃(100) at its fivefold site"}, {"series": "On ScF₃(100) at its fivefold site, one Sc atom takes 1 of an anionic ligand in exchange for the surface's halide", "what_changes": "the ligand", "here": "acnac"}, {"series": "On ScF₃(100) at its fivefold site, one Sc atom takes one acnac after another", "what_changes": "their number", "here": 1}], "method": {"slab": "The slab was cut from the crystal, at r²SCAN+rVV10's lattice, as a stoichiometric and nonpolar one whose ending the learned potential PET-MAD chose. Both its sides were relaxed in r²SCAN+rVV10 before its lowest atoms were held. For this record DFT relaxed all but the 35 held atoms of the slab's 120 (Sc₃₀F₉₀), in a periodic cell of 12.72 by 12.72 Å at 90° (1.62 nm²) that is 32.5 Å high.", "dft": "Plane-wave PAW DFT in our DFT code, with a cutoff of 570 eV (around which the plane waves fade out), the Γ point alone, Gaussian smearing of 0.02 eV and a dipole correction. Each gas is one molecule in a box, at the same cutoff. Structures were converged on r²SCAN+rVV10's own forces, to 0.03 eV/Å unless a doubt says otherwise, by our optimiser, in which a learned potential only chooses the next point. Each energy is then a single point with a search for lower electronic states, magnetic ones included. The values in HSE06-D3(BJ), rev-vdW-DF2, RPBE and ωB97M-V are such single points on r²SCAN+rVV10's structures, and not those methods' own minima or saddles. RPBE has no dispersion term, so can put a state that dispersion binds, as it does a large adsorbed molecule, far too high.", "search": "Each changed surface was searched with the potential PET-MAD-S 1.6, learned from r²SCAN without spin, with D3(BJ) added, in 144 to 528 relaxations from random starts, short hot dynamics, ligands placed anew and hops of anions. Only forms in which every ligand is whole and bonded to the reacting atom, and no other metal atom has moved by over 1.6 Å, were counted. Those counts include a deeper search, from new starts and with more moves of anions, for the surface without its Sc atom and 3 F. The vacancy was also searched without the limit on moves. More starts were then made from these states' forms and their relatives' (with other ligands, or more or fewer, on this slab or a like one), and most were first relaxed and ranked with a second learned potential. Such a start led DFT to the given form of [the surface without its Sc atom and 3 F] and [the surface without its Sc atom and 3 F, with its other metal atoms free to change sites]. This record's counts and times leave out that ranking, and the starts that weren't kept. Molecules' shapes and spins were searched with the learned potential OrbMol-v2. DFT relaxed the lowest one or few of each, and its own lowest is given. A lower form may exist.", "crystal": "The bulk crystal is ScF₃ in the space group Pm-3m, relaxed in r²SCAN+rVV10, with a 5×5×5 mesh of k-points."}, "known_errors": ["This sort missed our check against the temperatures at which chlorosilanes and TiCl₄ begin to etch fluoride powders, which tests only an order. Over 17 cases, the energy of an atom's whole removal from one flat face in r²SCAN+rVV10 put 28 of 38 like pairs (74%) in the measured order, where the mark was 75% and chance gives 50%. Those cases rest on seven slabs, and no other ligand or sort of surface was tested.", "A search with twice the effort and another seed led DFT to a form of one of the changed surfaces over 0.1 eV lower in 11 of 46 repeated cases (by up to 1.33 eV). Those repeats were made without any deeper search. On halides, slabs with 1.5 to 2.1 times the atoms changed 12 cases' energies by 0.076 eV on average (2.1% of their mean size), and by at most 0.22. VASP, on the same structures and where it found the same total moments, changed 26 cases' energies by 0.035 eV on average (1.3% of their mean size), and by at most 0.18. A finer k-mesh changed 24 cases' energies by 0.007 eV on average (0.2% of their mean size), and by at most 0.08.", "With two or more ligands on the atom, one search alone can miss a far lower form. ", "Molecules and crystals passed our check of the changes between like cases, against measured or tabulated enthalpies, which include the vibrations that these energies lack. r²SCAN+rVV10's mean errors, with their shares of the enthalpies' mean size, were 0.17 eV (5%) for 19 sublimations of halides, 0.10 eV (9%) for 13 gaseous dimers and adducts, 0.31 eV (33%) for 9 gas reactions that each exchange two to four F for Cl (half of it from InF₃ alone) and 0.33 eV (35%) for 4 reactions that form gaseous acetylacetonates. In the first two groups its values mostly lie above the enthalpies. On r²SCAN+rVV10's structures the four shares were 4, 8, 50 and 52% in HSE06-D3(BJ); 11, 10, 39 and 46% in rev-vdW-DF2; 43, 42, 41 and 53% in RPBE; 4, 5, 35 and 24% in ωB97M-V.", "Energies are electronic ones, extrapolated to no smearing, with no zero-point, thermal or entropy terms and no spin–orbit coupling. They hold for this slab and coverage, and the slab's size wasn't varied for this case.", "These are differences between minima. No barrier was calculated, nor any decomposition of the ligands, and each gas is the one written molecule, though some would condense or form larger ones."], "doubts": ["Some of these results are doubtful; see the notes after them."], "values": [{"quantity": "energy to take up the last ligand from its acid", "definition": "[the starting surface] + Hacnac → [the surface with 1 acnac on its Sc atom and 1 F fewer] + HF", "eV": {"r²SCAN+rVV10": -0.48, "HSE06-D3(BJ)": -0.44, "rev-vdW-DF2": -0.3, "RPBE": 0.46, "ωB97M-V": -0.59}, "agreement": "The 4 methods with dispersion agree on the sign, and span 0.29 eV, or 60% of r²SCAN+rVV10's value. RPBE, without dispersion, has the opposite sign to r²SCAN+rVV10."}, {"quantity": "energy for the atom to leave with its ligands", "definition": "[the surface with 1 acnac on its Sc atom and 1 F fewer] → [the surface without its Sc atom and 3 F] + ScF₂(acnac)", "eV": {"r²SCAN+rVV10": 4.92, "HSE06-D3(BJ)": 5.32, "rev-vdW-DF2": 4.56, "RPBE": 3.75, "ωB97M-V": 5.03}, "agreement": "The 4 methods with dispersion agree on the sign, and span 0.76 eV, or 15% of r²SCAN+rVV10's value. RPBE, without dispersion, has the same sign as r²SCAN+rVV10."}, {"quantity": "energy for the atom to leave as its plain halide", "definition": "[the starting surface] → [the surface without its Sc atom and 3 F] + ScF₃", "eV": {"r²SCAN+rVV10": 5.04, "HSE06-D3(BJ)": 5.53, "rev-vdW-DF2": 4.78, "RPBE": 4.57, "ωB97M-V": 5.09}, "agreement": "The 4 methods with dispersion agree on the sign, and span 0.75 eV, or 15% of r²SCAN+rVV10's value. RPBE, without dispersion, has the same sign as r²SCAN+rVV10."}, {"quantity": "energy of the whole removal from this site", "definition": "[the starting surface] + Hacnac → [the surface without its Sc atom and 3 F] + ScF₂(acnac) + HF", "eV": {"r²SCAN+rVV10": 4.44, "HSE06-D3(BJ)": 4.88, "rev-vdW-DF2": 4.26, "RPBE": 4.21, "ωB97M-V": 4.44}, "agreement": "The 4 methods with dispersion agree on the sign, and span 0.62 eV, or 14% of r²SCAN+rVV10's value. RPBE, without dispersion, has the same sign as r²SCAN+rVV10."}, {"quantity": "energy of the vacancy's healing", "definition": "[the surface without its Sc atom and 3 F] → [the surface without its Sc atom and 3 F, with its other metal atoms free to change sites]", "eV": {"r²SCAN+rVV10": -0.47, "HSE06-D3(BJ)": -0.46, "rev-vdW-DF2": -0.44, "ωB97M-V": -0.5}}, {"quantity": "energy of the whole removal from the bulk crystal", "definition": "[one Sc atom's share of the bulk crystal] + Hacnac → ScF₂(acnac) + HF", "eV": {"r²SCAN+rVV10": 3.16, "HSE06-D3(BJ)": 3.05, "rev-vdW-DF2": 2.74, "RPBE": 2.11, "ωB97M-V": 3.14}, "agreement": "The 4 methods with dispersion agree on the sign, and span 0.42 eV, or 13% of r²SCAN+rVV10's value. RPBE, without dispersion, has the same sign as r²SCAN+rVV10."}], "notes": ["The energies of leaving and removal are to the vacancy at the atom's own site. Adding the energy of healing gives them once its neighbours have moved. The healed form includes a wider rearrangement of the slab."], "states": {"about": "All of these are r²SCAN+rVV10's, unless a key names another method. An atom's number is its place in the cell, and a bonded neighbour is any atom within about 1.3 times the sum of the covalent radii. A slab's gap and edges are those of the whole thin slab at its k-points, surface states and underside included, so they aren't the material's own. Where a molecule has no bound empty level, its LUMO is a state of its box. The dipole is the whole cell's, and is positive where its positive end is on top. Numbers differ from state to state. Positions are those of the reacting atom, its ligands and their bonded neighbours, or of the atoms around a vacancy, with the vacuum along +z.", "each": [{"state": "the starting surface", "formula": "Sc₃₀F₉₀", "bonded_neighbours_Å": {"Sc23": "F70 1.92, F97 1.98, F98 1.99, F99 1.99, F92 1.99"}, "bonds_that_tie_it_to_the_surface_Å": {"Sc23": [1.92, 1.98, 1.99, 1.99, 1.99]}, "bader_charges_e": {"Sc23": 2.27}, "gap_eV": {"r²SCAN+rVV10": 5.96, "HSE06-D3(BJ)": 7.66}, "band_edges_from_the_vacuum_eV": {"r²SCAN+rVV10": {"highest_filled": -10.08, "lowest_empty": -4.12}, "HSE06-D3(BJ)": {"highest_filled": -11.18, "lowest_empty": -3.52}}, "dipole_e_Å": 0.01, "positions_Å": "Sc23 8.91 1.27 15.91; F70 8.82 1.41 13.99; F92 10.78 0.63 16.08; F97 9.55 3.12 16.28; F98 7.06 1.87 16.30; F99 8.31 -0.61 16.11"}, {"state": "the surface with 1 acnac on its Sc atom and 1 F fewer", "formula": "Sc₃₀C₅H₈NOF₈₉", "other_starts_relaxed_by_dft_lie_higher_by_eV": [0.11, 0.16, 0.16], "bonded_neighbours_Å": {"Sc23": "F70 1.98, F98 2.01, F92 2.01, F99 2.04, F97 2.08, O120 2.20"}, "bonds_that_tie_it_to_the_surface_Å": {"Sc23": [1.98, 2.01, 2.01, 2.04, 2.08]}, "ligands'_bonds_to_metal_atoms_Å": ["acnac: O120–Sc23 2.20, O120–Sc24 2.27, N126–Sc24 2.18"], "rise_from_its_starting_place_Å": -0.05, "bader_charges_e": {"Sc23": 2.26, "O120": -1.27, "N126": -1.3, "sum over the ligands": -0.59}, "gap_eV": {"r²SCAN+rVV10": 3.49, "HSE06-D3(BJ)": 4.39}, "band_edges_from_the_vacuum_eV": {"r²SCAN+rVV10": {"highest_filled": -6.35, "lowest_empty": -2.85}, "HSE06-D3(BJ)": {"highest_filled": -6.82, "lowest_empty": -2.43}}, "dipole_e_Å": 1.21, "positions_Å": "Sc23 8.83 1.06 15.86; Sc24 7.71 -2.29 16.23; F70 8.88 1.59 13.95; F92 10.76 0.50 15.91; F97 9.51 2.99 16.24; F98 7.00 1.82 16.17; F99 8.17 -0.68 15.03; O120 8.41 -0.46 17.38; C121 8.57 -0.17 18.65; C122 9.17 1.17 18.92; C123 8.22 -1.01 19.67; C124 7.63 -2.29 19.50; C125 7.24 -3.03 20.74; N126 7.39 -2.82 18.32; H127 9.26 1.37 19.99; H128 10.17 1.23 18.48; H129 8.54 1.96 18.49; H130 8.38 -0.67 20.68; H131 6.35 -2.58 21.17; H132 7.04 -4.08 20.54; H133 8.03 -2.96 21.49; H134 6.97 -3.73 18.40"}, {"state": "Hacnac", "formula": "C₅H₉NO", "bonded_neighbours_Å": {"H1": "N8 1.02"}, "bader_charges_e": {"H1": 0.51, "O2": -1.21, "N8": -1.28}}, {"state": "HF", "formula": "HF", "bonded_neighbours_Å": {"H1": "F2 0.92"}, "bader_charges_e": {"H1": 0.72, "F2": -0.72}}, {"state": "the surface without its Sc atom and 3 F", "formula": "Sc₂₉F₈₇", "other_starts_relaxed_by_dft_lie_higher_by_eV": [0.4, 0.5, 0.62, 0.79], "bonded_neighbours_Å": {"Sc13": "F39 1.91, F69 2.00, F68 2.00, F70 2.00, F61 2.01", "Sc25": "F100 1.99, F109 2.03, F77 2.04, F90 2.04, F99 2.08, F101 2.21", "Sc23": "F97 2.00, F108 2.01, F95 2.02, F71 2.03, F92 2.11, F96 2.16", "Sc24": "F74 1.98, F98 2.00, F94 2.00, F108 2.13, F97 2.13, F99 2.14", "Sc28": "F86 2.00, F105 2.01, F106 2.03, F89 2.04, F109 2.11, F100 2.14", "F95": "Sc23 2.02, Sc22 2.11", "F90": "Sc25 2.04, Sc29 2.09"}, "gap_eV": {"r²SCAN+rVV10": 5.6, "HSE06-D3(BJ)": 7.32}, "dipole_e_Å": 0.18, "positions_Å": "Sc13 8.92 1.25 11.89; Sc23 7.74 -3.77 15.88; Sc24 6.18 -6.68 15.83; Sc25 3.96 2.60 15.89; Sc28 1.01 4.07 15.81; F90 2.55 1.25 15.30; F95 9.05 -5.18 15.27"}, {"state": "ScF₂(acnac)", "formula": "ScC₅H₈NOF₂", "bonded_neighbours_Å": {"Sc1": "F3 1.86, F2 1.86, O4 2.01, N10 2.16"}, "bader_charges_e": {"Sc1": 2.12, "F2": -0.74, "F3": -0.74, "O4": -1.27, "N10": -1.31}, "homo_lumo_gap_eV": {"r²SCAN+rVV10": 3.59, "HSE06-D3(BJ)": 4.41}, "positions_Å": "Sc1 7.95 10.81 10.93; F2 6.17 10.74 11.46; F3 9.03 11.99 11.87; O4 8.28 10.68 8.96; C5 8.79 9.79 8.18; C6 8.85 10.15 6.74; C7 9.26 8.57 8.63; C8 9.26 8.12 9.97; C9 9.82 6.74 10.22; N10 8.80 8.82 10.99; H11 9.44 11.07 6.62; H12 9.29 9.36 6.13; H13 7.84 10.37 6.38; H14 9.67 7.89 7.89; H15 10.85 6.69 9.86; H16 9.80 6.48 11.27; H17 9.25 6.00 9.65; H18 8.89 8.31 11.86"}, {"state": "ScF₃", "formula": "ScF₃", "bonded_neighbours_Å": {"Sc1": "F3 1.84, F4 1.84, F2 1.84"}, "bader_charges_e": {"Sc1": 2.16, "F4": -0.72}}, {"state": "the surface without its Sc atom and 3 F, with its other metal atoms free to change sites", "formula": "Sc₂₉F₈₇", "other_starts_relaxed_by_dft_lie_higher_by_eV": [0.77, 0.79, 0.99, 1.0, 1.0, 1.1, 1.26], "bonded_neighbours_Å": {"Sc29": "F69 1.92, F96 1.96, F97 2.02, F91 2.02, F95 2.12", "F95": "Sc22 2.11, Sc29 2.12", "F69": "Sc29 1.92, Sc13 2.10", "F97": "Sc29 2.02, Sc23 2.17", "F96": "Sc29 1.96, Sc25 2.12", "F91": "Sc29 2.02, Sc26 2.12", "Sc26": "F81 1.95, F103 2.03, F104 2.04, F98 2.08, F109 2.09, F91 2.12", "Sc21": "F63 1.96, F105 2.04, F93 2.07, F107 2.10, F108 2.10, F92 2.10"}, "gap_eV": {"r²SCAN+rVV10": 5.53, "HSE06-D3(BJ)": 7.13}, "dipole_e_Å": 1.14}]}, "notes_on_the_results": {"doubts": ["In the surface without its Sc atom and 3 F, 3 atoms that lay over 6 Å from the site have moved by over 0.9 Å, so its energy includes a wider rearrangement, and may depend on the cell.", "Against the bulk crystal the vacancy costs 1.28 eV in r²SCAN+rVV10 but 1.83 in HSE06-D3(BJ), so its form may be peculiar to the former."]}, "run_times": ["r²SCAN+rVV10 relaxation in our DFT code, with the learned potential PET-MAD choosing the steps, 19 runs (116 to 134 atoms): 44 to 407 s each on 16 vCPUs (AMD EPYC, AMD EPYC 9755, Intel Xeon).", "r²SCAN+rVV10 single point in our DFT code, with a search for lower electronic states, 19 runs (116 to 134 atoms): 87 to 1,247 s each on 16 vCPUs (AMD EPYC, AMD EPYC 9755, Intel Xeon).", "search for low forms with the learned potential PET-MAD and D3(BJ), 3 runs (116 to 134 atoms): 1,313 to 2,608 s each on 16 vCPUs (AMD EPYC, Intel Xeon).", "search for low forms with the learned potential PET-MAD and D3(BJ), 3 runs (116 to 120 atoms): 1,536 to 3,007 s each on 32 vCPUs (AMD EPYC).", "rev-vdW-DF2 single point in our DFT code, with a search for lower electronic states, 4 runs (116 to 134 atoms): 55 to 151 s each on 16 vCPUs (AMD EPYC, AMD EPYC 9755).", "RPBE single point in our DFT code, with a search for lower electronic states, 4 runs (116 to 134 atoms): 38 to 124 s each on 16 vCPUs (AMD EPYC, AMD EPYC 9755).", "HSE06-D3(BJ) single point in our DFT code, with a search for lower electronic states, 4 runs (116 to 134 atoms): 18 to 24 s each on one H100.", "ωB97M-V single point in our DFT code, with a search for lower electronic states (120 atoms): 54 s on one H200.", "ωB97M-V single point in our DFT code, with a search for lower electronic states, 3 runs (116 to 134 atoms): 52 to 59 s each on one H100.", "search for a molecule's low forms with the learned potential OrbMol-v2, 4 runs (2 to 18 atoms): 13 to 88 s each on 8 vCPUs (AMD EPYC, Intel Xeon).", "r²SCAN+rVV10 relaxation of a molecule in our DFT code, with the learned potential OrbMol-v2 choosing the steps, 4 runs (2 to 18 atoms): 12 to 49 s each on 16 vCPUs (AMD EPYC).", "r²SCAN+rVV10 single point of a molecule in our DFT code, with a search for lower electronic states, 3 runs (2 to 16 atoms): 32 to 53 s each on 8 vCPUs (AMD EPYC).", "rev-vdW-DF2 single point of a molecule in our DFT code, with a search for lower electronic states, 3 runs (2 to 16 atoms): 18 to 33 s each on 8 vCPUs (AMD EPYC).", "RPBE single point of a molecule in our DFT code, with a search for lower electronic states, 3 runs (2 to 16 atoms): 9 to 18 s each on 8 vCPUs (AMD EPYC).", "HSE06-D3(BJ) single point of a molecule in our DFT code, with a search for lower electronic states (16 atoms): 19 s on one H200.", "ωB97M-V single point of a molecule in our DFT code, with a search for lower electronic states (16 atoms): 20 s on one H200.", "HSE06-D3(BJ) single point of a molecule in our DFT code, with a search for lower electronic states, 2 runs (2 to 4 atoms): 19 to 24 s each on 8 vCPUs (AMD EPYC).", "ωB97M-V single point of a molecule in our DFT code, with a search for lower electronic states, 2 runs (2 to 4 atoms): 60 to 66 s each on 8 vCPUs (AMD EPYC).", "r²SCAN+rVV10 single point of a molecule in our DFT code, with a search for lower electronic states (18 atoms): 236 s on 16 vCPUs (Intel Xeon).", "rev-vdW-DF2 single point of a molecule in our DFT code, with a search for lower electronic states (18 atoms): 53 s on 16 vCPUs (AMD EPYC 9755).", "RPBE single point of a molecule in our DFT code, with a search for lower electronic states (18 atoms): 28 s on 16 vCPUs (Intel Xeon).", "HSE06-D3(BJ) single point of a molecule in our DFT code, with a search for lower electronic states (18 atoms): 11 s on one H100.", "ωB97M-V single point of a molecule in our DFT code, with a search for lower electronic states (18 atoms): 21 s on one H100.", "r²SCAN+rVV10 single point of the bulk crystal in our DFT code, with a search for lower electronic states (4 atoms): 5 s on 16 vCPUs (AMD EPYC).", "rev-vdW-DF2 single point of the bulk crystal in our DFT code, with a search for lower electronic states (4 atoms): 4 s on 16 vCPUs (AMD EPYC).", "RPBE single point of the bulk crystal in our DFT code, with a search for lower electronic states (4 atoms): 5 s on 16 vCPUs (AMD EPYC).", "HSE06-D3(BJ) single point of the bulk crystal in our DFT code, with a search for lower electronic states (4 atoms): 13 s on one H200.", "ωB97M-V single point of the bulk crystal in our DFT code, with a search for lower electronic states (4 atoms): 16 s on one H200."]}